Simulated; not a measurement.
{"formula": "SrInAlF6", "space_group": "P312", "property": "Pockels effect", "method": {"name": "r²SCAN perturbation theory for χ⁽²⁾, the Raman tensors, the Born charges and the vibrations at Γ, in a clamped cell at 0 K and at low optical frequency", "program": "The DFT code, with our own scripts for combining those by Veithen, Gonze and Ghosez's formula", "known_error": "In our tests of χ⁽²⁾, from which the electrons' part follows, on 17 crystals with gaps over 1.5 eV in r²SCAN, a main entry was typically 15% from the one measured with infrared light and at worst 3 times it, in NaNO₂, and small entries were far rougher."}, "notes": ["The electrons' response keeps r²SCAN's own gap, which is about 4.6 eV on its k-mesh, though a mesh can miss the band edges. The electrons' part of r doesn't rest on the vibrations, and is given for its own best directions.", "The remaining notes are on the crystal's structure and ground state.", "The gap of a halide in r²SCAN is typically 25 to 35% too narrow, by our tests."], "values": {"largest_r_pm_per_V": null, "largest_n3r_pm_per_V": null, "largest_n3r_over_the_permittivity_along_the_field_pm_per_V": null, "largest_electrons_part_pm_per_V": 0.92, "refractive_indices_for_light_polarised": {"across c": 1.529, "along c": 1.511}}, "structure": {"cell": {"a": 5.836, "c": 5.395}, "sites": [["Sr", "1a", 0, 0, 0], ["In", "1d", "1/3", "2/3", 0.5], ["Al", "1e", "2/3", "1/3", 0], ["F", "6l", 0.4063, 0.0798, 0.8085]], "relaxed_in": "r²SCAN", "starting_structure": "a calculated one from the Alexandria database"}, "ground_state": {"method": "r²SCAN", "program": "dft", "energy_above_hull_meV_per_atom": 128, "magnetic_order": "none"}, "notes_on_the_results": {"notes": ["No r is given. A vibration at Γ is imaginary, at 44i cm⁻¹, so in r²SCAN the crystal would distort, unless zero-point motion or heat holds it. The ions' response is given only at a minimum. That vibration's kinetic energy is 67% F and 23% Sr. Moving the atoms along the vibration at 44i cm⁻¹ would lower the space group to P3."]}, "run_times": {"this_property": ["r²SCAN DFPT Raman tensors and χ⁽²⁾ with their ground state (9 atoms, 3×3×3 k-mesh, 4×4×4 k-mesh for the density and further k-points of its own for the field's response): 38 s on 16 vCPUs (Intel Xeon).", "r²SCAN DFPT Γ-point phonons, permittivity and Born charges with their ground state (9 atoms, 80 k-points, further k-points of its own for the field's response): 26 s on 16 vCPUs (Intel Xeon).", "Together these used 17 vCPU-minutes."]}}